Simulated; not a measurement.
{"formula": "PdTe2", "space_group": "P-3m1", "property": "lattice thermal conductivity", "of": {"temperature_K": 300}, "method": {"name": "the phonons' Boltzmann equation with three-phonon, four-phonon and isotope scattering but none by electrons, and wave-like tunnelling between branches, on forces from r²SCAN+rVV10", "program": "The DFT code, phono3py 4.13 and FourPhonon 1.3, with our own scripts for the force constants", "known_error": "In our test on six metals, against the lattice's part in published calculations that have the electrons' scattering, three came within 15% and three were about 2 to 4 times too high, and four carbides and nitrides that we checked for their high values were 4 to 9 times too high."}, "notes": ["The conductivity is a mean over directions, for the perfect lattice as it is at 0 K, whether or not that survives to this temperature.", "The force constants were fitted to the forces in 96 randomly displaced supercells, without the long-range forces of Born charges, which need a gap.", "Across weak bonds the value is the least sure: in three layered crystals, other random supercells moved it by 11 to 24%, and the ratio of the best direction to the worst by up to 37%.", "The strongest bonds set the cubic forces' share, which says little of a loosely held atom.", "The carriers' medians are weighted by the heat that each mode carries, and that of the free path needn't be the product of the other two. These medians follow whichever modes still carry the heat, so more scattering can raise them.", "The carriers' speed along a direction is only its part that way, and the figures that name no direction are of the mean.", "Branches are counted from the lowest at each wavevector.", "The phonons' mesh has 5,415 wavevectors, and a listed mode's share of the heat is that of all its equivalent wavevectors together. The modes nearest Γ also stand for the longer waves that the mesh misses, so their shares, and those of the lowest frequencies, depend on the mesh.", "Tunnelling between branches is in the conductivity, and is left out of the shares of the heat and of the medians. Tunnelling isn't calculated again for any figure in grains, with one isotope or without four-phonon scattering.", "The grains' walls are taken to scatter every phonon.", "The heat capacity and the diffusivity too are the vibrations' alone.", "The supercells' electrons are smeared by 0.2 eV, which weakens any anomaly that comes from the Fermi surface.", "Wavevectors q are in the reciprocal axes of the conventional cell.", "The values leave out spin–orbit coupling."], "caution": "Some of these results are doubtful; see the notes after them.", "structure": {"cell": {"a": 4.052, "c": 5.162}, "sites": [["Pd", "1a", 0, 0, 0], ["Te", "2d", "1/3", "2/3", 0.2658]], "relaxed_in": "r²SCAN+rVV10", "starting_structure": "a measured one from the Crystallography Open Database"}, "values": {"conductivity_W_per_m_K": 7.0, "conductivity_by_axis_W_per_m_K": {"a": 8.5, "b": 8.5, "c": 4.0}, "isotopically_pure_conductivity_W_per_m_K": 7.2, "conductivity_in_100_nm_grains_W_per_m_K": 5.3, "lattice_thermal_diffusivity_mm2_per_s": 4.3, "isochoric_heat_capacity_MJ_per_m3_K": 1.64, "heat_carriers": {"median_free_path_nm": 23, "median_speed_km_per_s": 1.7, "median_lifetime_ps": 12, "percent_of_heat_capacity_that_carries_half_the_heat": 7.5}, "heat_carriers_along_the_best_direction": {"median_speed_km_per_s": 1.4, "median_lifetime_ps": 12, "percent_of_heat_capacity_that_carries_half_the_heat": 4.4}, "heat_carriers_along_the_worst_direction": {"median_speed_km_per_s": 0.96, "median_lifetime_ps": 12, "percent_of_heat_capacity_that_carries_half_the_heat": 4.5}, "frequency_below_which_heat_is_carried_cm-1": {"50%": 62, "90%": 97}, "percent_of_heat_by_frequency_cm-1": {"0 to 20": 8, "20 to 40": 17, "40 to 60": 23, "60 to 80": 27, "80 to 100": 17, "100 to 120": 7, "over 120": 1}, "percent_of_heat_by_branch": {"1": 29, "2": 30, "3": 25, "4": 9, "5": 7, "6": 0, "7 to 9": 0}, "modes_that_carry_the_most_heat": [{"branch": 3, "at": "q = (1/19, 0, 0)", "equivalent_wavevectors": 6, "frequency_cm-1": 19, "speed_km_per_s": 3.9, "lifetime_ps": 52, "percent_of_heat": 1.4}, {"branch": 2, "at": "q = (1/19, 0, 0)", "equivalent_wavevectors": 6, "frequency_cm-1": 10, "speed_km_per_s": 2.2, "lifetime_ps": 110, "percent_of_heat": 0.9}, {"branch": 2, "at": "q = (0, 1/19, 1/15)", "equivalent_wavevectors": 6, "frequency_cm-1": 12, "speed_km_per_s": 1.8, "lifetime_ps": 170, "percent_of_heat": 0.9}, {"branch": 3, "at": "q = (1/19, 1/19, 1/15)", "equivalent_wavevectors": 12, "frequency_cm-1": 36, "speed_km_per_s": 3.7, "lifetime_ps": 23, "percent_of_heat": 0.8}, {"branch": 3, "at": "q = (0, 0, 1/15)", "equivalent_wavevectors": 2, "frequency_cm-1": 14, "speed_km_per_s": 3.1, "lifetime_ps": 140, "percent_of_heat": 0.8}, {"branch": 3, "at": "q = (1/19, 1/19, 0)", "equivalent_wavevectors": 6, "frequency_cm-1": 33, "speed_km_per_s": 3.7, "lifetime_ps": 35, "percent_of_heat": 0.7}, {"branch": 3, "at": "q = (1/19, 0, 1/15)", "equivalent_wavevectors": 6, "frequency_cm-1": 22, "speed_km_per_s": 3.3, "lifetime_ps": 38, "percent_of_heat": 0.6}, {"branch": 3, "at": "q = (2/19, 1/19, 0)", "equivalent_wavevectors": 12, "frequency_cm-1": 50, "speed_km_per_s": 3.6, "lifetime_ps": 20, "percent_of_heat": 0.6}], "heat_capacity_weighted_anharmonic_linewidth_percent_of_frequency": 0.92, "cubic_forces_at_classical_thermal_displacements_percent_of_harmonic": 22, "four_phonon_percent_of_heat_carrying_phonons_scattering": 12, "tunnelling_percent_of_conductivity": 1}, "ground_state": {"method": "r²SCAN+rVV10", "program": "dft", "energy_above_hull_meV_per_atom": 0, "magnetic_order": "none"}, "notes_on_the_results": {"notes": ["In r²SCAN+rVV10 the crystal has no gap, or one of under 0.1 eV. Heat that electrons carry, which is most of a good metal's, is left out, and so is their scattering of phonons. In our test, InAs, InSb and black phosphorus, whose calculated gaps are under 0.1 eV, came within 13% of their measured conductivities. Cu, TiC and θ-TaN came within 15% of the lattice's part in published calculations that have that scattering, but W was 4 times as high. Al was about 2 to 3.5 times as high as published even without it.", "The conductivity would be 17% higher without four-phonon scattering, and 9% lower in the relaxation-time approximation.", "Our own correction for the longest sound waves, which phono3py's mesh samples poorly, gives 3% of the conductivity.", "A separate calculation of its harmonic spectrum, by frozen waves, found no imaginary mode at its own wavevectors."]}, "run_times": {"this_property": ["Drawing of randomly displaced supercells: 1 s on 4 vCPUs (AMD EPYC).", "r²SCAN+rVV10 single point, 100 runs: from 12 s (18 atoms, 36 k-points) to 2.2 min (30 atoms, 72 k-points) on 16 vCPUs, summing to 49 min.", "phono3py and FourPhonon, phonon Boltzmann transport with three-phonon scattering and randomly sampled four-phonon processes, after a fit of force constants to given forces (3 atoms, 5,415 three-phonon q-points): 4.8 min on 16 vCPUs (AMD EPYC).", "Together these used 14 vCPU-hours."]}}